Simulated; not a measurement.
{"formula": "CuGaSe2", "space_group": "I-42d", "property": "sound speeds, the Debye temperature, and rough estimates of the thermal conductivity", "method": {"name": "Christoffel's equation for sound, starting from the crystal as relaxed in rev-vdW-DF2", "program": "VASP 6.6.1", "run_in": "rev-vdW-DF2", "by_quantity": ["Debye temperature, longitudinal speed of sound, transverse speed of sound: rev-vdW-DF2, from the elastic constants"], "in_general": "The elastic constants, from strained cells in the ground state's own method, give the speeds and the Debye temperature. Cahill's model gives the conductivity of a glass, and Slack's formula a rough one for the crystal, with no scattering calculated and the anharmonicity guessed from Poisson's ratio. In our test on 51 measured crystals, with r²SCAN's elastic constants, Slack's was typically off by a factor of 2.6, either way. The ground state's own program gives the stresses. Our own scripts fit the elastic constants to them, and apply the published formulas."}, "values": {"longitudinal_sound_speed_of_a_polycrystal_in_km/s": 4.3, "shear_sound_speed_of_a_polycrystal_in_km/s": 2.26, "Debye_mean_of_the_sound_speeds_in_km/s": 2.5, "highest_sound_speed_in_any_direction_in_km/s": 4.6, "lowest_sound_speed_in_any_direction_in_km/s": 1.78, "acoustic_impedance_of_a_polycrystal_in_MRayl": 23.3, "Debye_temperature_from_the_elastic_constants_in_K": 265, "least_lattice_thermal_conductivity_at_300_K_by_Cahill's_model_in_W/(m_K)": 0.58, "lattice_thermal_conductivity_at_300_K_by_Slack's_formula_in_W/(m_K)": null}, "structure": {"cell": {"a": 5.645, "c": 11.199}, "sites": [["Cu", "4a", 0, 0, 0], ["Ga", "4b", 0, 0, 0.5], ["Se", "8d", 0.2434, 0.25, 0.125]], "relaxed_in": "rev-vdW-DF2", "starting_structure": "a measured one from the Crystallography Open Database"}, "notes_on_the_results": {"notes": ["Sound, from the elastic constants by VASP's rev-vdW-DF2: in a polycrystal 4.30 km/s lengthwise and 2.26 in shear, from a bulk modulus of 63.3 GPa, a shear modulus of 27.8 GPa and a density of 5.42 g/cm³. Its acoustic impedance is 23.3 MRayl.", "The three waves' speeds in km/s are 3.99, 2.67 and 2.66 along a; 3.98, 2.66 and 2.66 along c. Over all directions they range from 1.78 to 4.60.", "Debye temperature: 265 K, from a mean speed of 2.50 km/s, which is over the single crystal's directions and weights the slowest waves most.", "Cahill's model gives 0.58 W/(m K) at 300 K for the conductivity that its lattice would have as a glass, which is roughly the least that it could have.", "In rev-vdW-DF2 it is a metal, whose electrons carry and scatter heat, so Slack's estimate is left out."]}, "run_times": {"this_calculation": ["The learned potential PET-OMat, finite-difference Hessian to precondition DFT's relaxation, 4 runs (8 atoms): 11 s each on 4 vCPUs (AMD EPYC), summing to 44 s.", "VASP, rev-vdW-DF2 relaxation in a fixed cell for the elastic constants, 4 runs (8 atoms, 12×12×12 k-mesh, 3 steps): 10 to 32 min each on 16 vCPUs, summing to 87 min.", "Together these used 23 vCPU-hours."]}}